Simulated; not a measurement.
{"formula": "NaAg2InF8", "space_group": "I422", "property": "refractive index and optical absorption", "method": {"name": "r²SCAN by independent particles, moved to HSE06's gap, without excitons, local fields, phonons or spin–orbit coupling", "program": "dft", "known_error": "We have no test on magnets, and in our tests on 54 other crystals with direct gaps over 1.2 eV, it missed the refractive index measured below the gap by 3% on average."}, "notes": ["Spin–orbit coupling, which is left out, may change the gap and this spectrum.", "The onsets share the error of HSE06's gap. We have no test on such magnets, and in our tests on 44 magnetic insulators of 3d metals HSE06 missed the measured gap by 0.7 eV on average.", "The remaining notes are on the crystal's structure and ground state.", "r²SCAN can choose the wrong magnetic order, or give one to a crystal that really has none."], "caution": "Some of these results are doubtful; see the notes after them.", "values": {"refractive_index_at_long_wavelengths": 1.69, "electronic_permittivity": 2.85, "refractive_index_at_589_nm": 1.76, "refractive_index_at_589_nm_by_polarisation": {"across c": 1.69, "along c": 1.88}, "birefringence_at_long_wavelengths": 0.135, "birefringence_at_589_nm": 0.188, "abbe_number": 9.9, "onset_of_direct_absorption_at_1_per_μm_eV": 3.15, "onset_above_band_gap_eV": 0.0, "onset_of_direct_absorption_at_10_per_μm_eV": 3.15, "direct_absorption_at_589_nm_per_μm": 0, "efficiency_of_an_ideal_solar_cell_0.5_μm_thick_by_direct_absorption_percent": 1.8}, "structure": {"cell": {"a": 5.394, "c": 10.651}, "sites": [["Na", "2a", 0, 0, 0], ["Ag", "4d", 0, 0.5, 0.25], ["In", "2b", 0, 0, 0.5], ["F", "16k", 0.1841, 0.2868, 0.6139]], "relaxed_in": "r²SCAN", "starting_structure": "a calculated one, made by putting other elements into a structure from the Materials Project or the Crystallography Open Database and relaxing it with the learned potential PET-OMat"}, "ground_state": {"method": "r²SCAN", "program": "dft", "energy_above_hull_meV_per_atom": 6, "magnetic_order": "antiferromagnetic"}, "notes_on_the_results": {"notes": ["Every transition is moved up by 1.77 eV, which makes the least direct gap 3.15 eV, as in HSE06. That is also its band gap.", "The transition across r²SCAN's least direct gap is weak: its Kane energy 2|p|²/m is 0.03 eV, as a mean over polarisations (0.00 across c and 0.09 along c). Several states lie at each end, and the Kane energy is summed over those at one end. No transition at that point up to 3.0 eV higher has a mean Kane energy of 1 eV. But absorption is strong just above that gap, so the transition across the least direct gap doesn't describe the edge.", "Up to 10 eV, the mean ε₂, smoothed by 0.1 eV, has peaks of 0.74 at 4.6 eV, 2.5 at 5.2 eV and 2.3 at 5.9 eV.", "Sunlight (AM1.5G) offers 1.2 mA/cm² above the band gap of 3.15 eV, of which a film 500 nm thick on a mirror, with no reflection at its front, absorbs 0.7. With only the radiative loss of a perfect absorber with that gap, a film's efficiency would be 1.8%. That is as uncertain as the absorption near the edge.", "The shift exceeds the gap that it corrects, so the strength of the absorption near the edge is uncertain. Where that absorption is strong, the index is uncertain too, even at long wavelengths. In a magnet one shift for all transitions is crude, and those within an ion's own shell, which colour many such crystals, are missing.", "The remaining notes are on the crystal's structure and ground state.", "Without a U, the gap in r²SCAN of a compound with moments on an open d shell can be several times too narrow."]}, "run_times": {"this_property": ["HSE06 single point with band energies (24 atoms, 32 k-points, bands at 1 k-point, spin-polarised): 73 s on 16 vCPUs (Intel Xeon).", "r²SCAN single point with independent-particle optics (24 atoms, 128 k-points, 185 bands, k·p interpolation between the k-points, spin-polarised): 1.7 min on 16 vCPUs (Intel Xeon).", "r²SCAN single point with independent-particle optics (24 atoms, 128 k-points, 1 k-point for the optics, 31 empty bands, spin-polarised): 49 s on 16 vCPUs (Intel Xeon).", "Together these used 60 vCPU-minutes."]}}